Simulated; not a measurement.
{"formula": "AuNb2Te4", "space_group": "C2/m", "property": "Bader charges", "method": {"name": "r²SCAN+rVV10, with Bader's analysis of the density", "program": "our DFT code", "known_error": "In our tests on over 100 crystals, our DFT code's and VASP's mean charges of an element differed by 0.01 e in the median, and by about 0.3 e at most, in perchlorates, where our DFT code's match a calculation with all the electrons."}, "notes": ["A Bader charge is not an oxidation state: in a salt it's usually smaller, and in an alloy it also counts how the atoms share the space.", "Our own script averages the atoms' charges, and gives any maximum of the density on a bond between two like atoms of a non-metal or metalloid to those atoms.", "Electrons between the atoms, as in an electride, count as an atom's unless the density has a maximum there.", "The values leave out spin–orbit coupling."], "structure": {"cell": {"a": 15.379, "b": 3.701, "c": 6.757, "beta": 115.57}, "sites": [["Au", "2a", 0, 0, 0], ["Nb", "4i", 0.2548, 0, 0.1809], ["Te", "4i", 0.1021, 0, 0.7561], ["Te", "4i", 0.3495, 0, 0.6738]], "relaxed_in": "r²SCAN+rVV10", "starting_structure": "a calculated one from the Alexandria database"}, "values": {"mean_charges_e": {"Au": -0.15, "Nb": 1.01, "Te": -0.47}, "mean_basin_volumes_Å3": {"Au": 22.5, "Nb": 16.0, "Te": 29.7}}, "ground_state": {"method": "r²SCAN+rVV10", "program": "our DFT code", "energy_above_hull_meV_per_atom": 96, "magnetic_order": "none"}, "repeats": [{"of": "Bader's analysis", "report": ["The program critic2 divided VASP's r²SCAN+rVV10 density of our DFT code's structure among the atoms by Bader's method.", "Bader charges, in e, as each element's mean: Au −0.16, Nb +0.98 and Te −0.45."]}], "run_times": {"this_property": ["Our DFT code, r²SCAN+rVV10 single point with Bader charges (7 atoms, 512 k-points): 19 s on 16 vCPUs (Intel Xeon)."]}}